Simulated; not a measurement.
{"formula": "Ca3Au4In4", "space_group": "Immm", "property": "optical response and colour of a metal", "method": {"name": "r²SCAN", "program": "dft", "known_error": "In our tests on 21 metals, its reflectance near 633 nm missed the measured one by 4 percentage points in the median, but by 19 to 28 in copper, TiN and AuAl₂, and in an earlier test by 38 in VN."}, "notes": ["The spectrum is that of independent particles, without local fields or spin–orbit coupling. The free electrons' damping isn't calculated, but taken as 0.1 eV. The transitions between bands are smeared by 0.1 eV, and their lifetimes, which would smooth peaks and dips, are left out.", "A reflectance is a flat surface's at normal incidence, and the colour is that of its mirror reflection in daylight. They and ε are means over polarisations. The film is free-standing and has that mean ε, and the sunlight is AM1.5G. The sphere is far smaller than the wavelength, and a value for a range is a mean over photon energy. The dip is the lowest clear local minimum from 390 to 750 nm, and its place is only rough.", "r²SCAN puts the filled d bands of Au too high, so any transitions from them begin too low, in a true metal by some tenths of an eV.", "The lowest plasmon is taken as the first energy at which ε₁ rises through zero with an ε₂ under 2, or under 5 if that zero is sharp. The strongest peak of energy loss can lie far higher. Over 8 eV ε₁ often grazes zero, so the plasmon can be many eV wide, and another zero could have counted. Its energy hasn't been tested against measurement."], "values": {"unscreened_plasma_energy_of_free_electrons_eV": 4.36, "least_unscreened_plasma_energy_over_polarisations_eV": 3.79, "polarisation_of_plasmon_and_onset": "along a", "lowest_plasmon_eV": 11.09, "interband_onset_eV": null, "reflectance_percent": {"450 nm": 55, "550 nm": 54, "633 nm": 56, "650 nm": 57}, "permittivity_at_633_nm": {"ε1": -5.3, "ε2": 13}, "dip_in_reflectance": {"wavelength_nm": 490, "reflectance_percent": 52}, "interband_ε2": {"0.5 eV": 91, "0.75 eV": 55, "1 eV": 35, "1.25 eV": 26, "1.5 eV": 19, "2 eV": 13, "3 eV": 11, "5 eV": 4.7}, "plasmonic_quality_−ε1/ε2_at_633_nm": 0.41, "colour_CIELAB": {"L*": 78, "a*": 2, "b*": 0, "C*": 2}, "sunlight_absorbed_by_an_opaque_piece_percent": 35, "daylight_through_a_10_nm_film_percent": 32, "width_of_hyperbolic_range_eV": 0.0, "absorption_of_a_small_sphere_in_water_um2_per_um3": {"400 to 700 nm": 20, "700 to 1350 nm": 5.6}, "mean_interband_ε2_from_800_to_2500_nm": 42}, "structure": {"cell": {"a": 4.4, "b": 7.824, "c": 15.221}, "sites": [["Ca", "2a", 0, 0, 0], ["Ca", "4j", 0.5, 0, 0.3794], ["Au", "4h", 0, 0.1864, 0.5], ["Au", "4i", 0, 0, 0.2211], ["In", "8l", 0, 0.301, 0.3291]], "relaxed_in": "r²SCAN", "starting_structure": "a calculated one from the Alexandria database"}, "ground_state": {"method": "r²SCAN", "program": "dft", "energy_above_hull_meV_per_atom": 14, "magnetic_order": "none"}, "notes_on_the_results": {"notes": ["The free electrons' plasma energy is 4.36 eV (4.7 along a, 4.5 along b and 3.8 along c). The plasmon is given for light polarised along a, where the crystal conducts best. That polarisation's ε₁ first rises through zero at 1.94 eV, but with an ε₂ of 12 that is too damped to count as a plasmon. The lowest zero that is sharp, or has little loss, is the plasmon at 11.09 eV.", "For light polarised along a, the ε₂ of the transitions between bands is already over 1 at 0.3 eV, the lowest energy that is looked at, so no onset is given. A clear window, in which it stays under 1 just above the plasmon, is looked for only where the plasmon lies under 5 eV.", "At 633 nm, by axis, ε is 0.20 + 12i along a, −6.2 + 12i along b and −9.9 + 15i along c. Depending on the polarisation, it reflects 44% along a, 58% along b and 65% along c, a contrast of 21 points.", "The absorption of a small sphere of it in water has no strong, clear peak between 0.5 and 5 eV, but rises to 102 μm² per μm³ by 5 eV. The sphere's plasmon needs ε₁ near −3.5 and a small ε₂.", "From 1.94 eV to 2.59 eV, ε₁ is negative for one polarisation and positive for another. But to count as hyperbolic it has to be larger in size than ε₂ in both, and no such range is 0.05 eV wide. Within that stretch it comes nearest at 2.32 eV, where ε is 2.4 + 13i along a, −5.3 + 13i along b and −7.1 + 12i along c."]}, "run_times": {"this_property": ["r²SCAN single point with independent-particle optics (11 atoms, 240 k-points, 60-point k-mesh for the optics, 170 bands, k·p interpolation between the k-points): 1.8 min on 4 vCPUs (AMD EPYC)."]}}